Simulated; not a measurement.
{"fragment": "NH3", "formula": "H3N", "covered_by": "F*, 8 in the cell, or 7.1 a nm²", "face": "Mo(110)", "about": "Part of a network of reactions for the thermal atomic layer deposition of Mo on itself. The slab was cut from the crystal at rev-vdW-DF2's lattice (a = 3.149 Å), and is 6.7 Å thick, with its lowest 50% of atoms held. In rev-vdW-DF2's tests of this slab with Cl, CO and an adatom, a finer k-mesh than the energies' moved an energy of adsorption by up to 0.03 eV (1.5%), a wider cell (where the site was the same) by 0.02 eV (0.8%), and more held layers by 0.02 eV (0.9%), where the percentages are of those energies' mean size. ", "method": "Plane-wave PAW DFT in our DFT code. rev-vdW-DF2 made the structures and vibrations, from starts that learned potentials proposed, and r²SCAN+rVV10, optB88-vdW and RPBE are single points on those structures. optB88-vdW is close kin to rev-vdW-DF2, so their agreement shows little. RPBE has no dispersion, so it binds large fragments too weakly, to the slab and to each other. A star marks what is adsorbed. Energies are electronic, with no zero-point energy unless they say so. PET-MAD ran with D3 dispersion. The slab is Mo64, with its lowest 32 atoms held, in a cell of 1.12 nm² by 22.5 Å, with a dipole correction. Its k-mesh is 2×2 shifted for structures and 3×3 for energies, which are extrapolated from a Gaussian smearing of 0.2 eV. Each energy had a search for lower electronic states. rev-vdW-DF2's also tested for a magnet, and the other methods have spin only where it found one. In a bond or a structure the slab's atoms are marked (s) and the layer's (l), and z is from the slab's highest atom under the layer alone. Atoms count as bonded within 1.22 times the sum of their covalent radii plus 0.1 Å, and hollows of different stacking aren't told apart. Wavenumbers are with the slab held still, so by the reduced mass the stretch of a bond to one of its atoms is too low, by up to about half where that atom is much the lighter. The layer is held still too, so the stretch of a heavy atom's bond to one of its light atoms can be several times too low. The layer's copies are spectators, and whatever the equation names is added to them. Every structure has that same count, which stay whole on the slab but are arranged anew, and its energy is taken against the layer alone, as its own search arranged it, which needn't be the lowest way. What is added can squeeze the spectators into the rest of a small cell, which can cost more than on a wide face at this coverage. Only a metal atom that is added, bare or in a complex, may bond to spectators, and not if one of its ligands is their like. Any other bond to one counts as another species, and so as another step. Whether such a layer would form, or last at a process's temperature, isn't tested here.", "the_layer_alone_in_rev-vdW-DF2": {"copies_by_their_bonds": {"F to 2 Mo": 8}}, "known_errors": ["Against 9 binding energies of H, O and small molecules on Ru, Rh and Ir, derived from measurements, the mean absolute error was 0.33 eV (29% of the mean size) in rev-vdW-DF2, 0.49 (43%) in r²SCAN+rVV10, 0.33 (29%) in optB88-vdW and 0.29 (25%) in RPBE. In rev-vdW-DF2, all of them were too strong. RPBE's error is mostly that of NH₃ and two alkanes, which it binds too weakly or not at all. In rev-vdW-DF2, 7 differences between them of over 0.2 eV (0.61 on average) were 25% off, and 100% had the right sign. So rev-vdW-DF2 missed our pass mark (0.2 eV and 25%, with differences under 50% off and 85% right in sign). Trends between faces are barely tested. No measured case had a halogen, a precursor or a large ligand, or was on Mo or a compound.", "That check is of clean faces. Among spectators only two values were checked, water's binding among O on Ru and CO's barrier to burning among O on Rh (with 0.44 of a layer, against the measured 0.5), and the mean absolute error was 0.18 eV (20% of the mean size) in rev-vdW-DF2, 0.33 (37%) in r²SCAN+rVV10, 0.18 (21%) in optB88-vdW and 0.27 (30%) in RPBE. These are too few for a pass.", "A lower arrangement may exist. A fragment that is no step's reactant has seldom had such a start.", "Of 161 random states and tops on covered faces, a search twice as long from another seed found one lower by over 0.1 eV for 29 (18%), by 1.12 eV at most, and only a higher one for 25. It found one for 1 of the 2 that had none.", "In 14 random cases with no spin in the narrower cells, VASP's r²SCAN+rVV10 gave the saddles' heights over their two ends within 0.008 eV of this program's on average (1.0% of their mean size), and 0.04 eV at worst."], "search": "The learned potential PET-MAD relaxed 56 starts, and then 32 changes to the lowest. Another learned potential relaxed the lowest again. DFT relaxed 4 of the proposed structures.", "reaction": "NH3(g) → NH3*", "its_energy_eV": {"covered": {"rev-vdW-DF2": -1.09, "r²SCAN+rVV10": -1.22, "optB88-vdW": -1.12, "RPBE": -0.52, "range": "0.70 eV, 71% of their mean size (0.13 eV without RPBE)", "signs": "agree"}, "clean": {"rev-vdW-DF2": -1.12, "r²SCAN+rVV10": -1.21, "optB88-vdW": -1.12, "RPBE": -0.67}}, "rise_from_the_clean_face_eV": {"rev-vdW-DF2": 0.03, "r²SCAN+rVV10": -0.01, "optB88-vdW": 0.0, "RPBE": 0.14, "range": "0.15 eV, of values near zero (0.04 eV without RPBE)", "signs": "too near zero to tell"}, "in_rev-vdW-DF2": {"bonded": "N to 1 Mo", "bonded_on_the_clean_face": "N to 1 Mo", "bonds_to_the_slab_Å": {"N1–Mo(s)": [2.3]}, "own_bonds_Å": {"N1–H2": 1.02, "N1–H3": 1.03, "N1–H4": 1.03}, "bader_charge_e": 0.16, "bader_charges_e": {"N1": -1.07, "H2": 0.4, "H3": 0.41, "H4": 0.42}, "work_function_eV": {"the_layer_alone": 5.54, "with_it": 4.76}, "wavenumbers_cm-1": "124 204 259 324 628 693 1201 1589 1603 3308 3407 3424", "to_the_nearest_spectators_Å": ["H4–F(l) 1.93", "H3–F(l) 2.16", "N1–F(l) 2.52"], "structure_Å": "N1 0.00 0.00 2.40; H2 -0.72 -0.51 2.93; H3 -0.01 0.97 2.74; H4 0.92 -0.41 2.61; Mo(s) -0.74 0.10 0.22; F(l) 2.46 -0.97 1.59; F(l) -0.31 2.78 1.60; F(l) -2.40 0.17 1.65"}, "run_times": ["a search for a fragment's layers with the learned potential PET-MAD (90 atoms): 5,253 s on 16 vCPUs (AMD EPYC).", "anneals by molecular dynamics, and relaxations with a learned potential, and not DFT (72 atoms): 98 s on one shared H100.", "relaxations with a learned potential, and not DFT, 2 runs (72 to 76 atoms): 1 to 2 s each on one shared H100.", "rev-vdW-DF2 relaxation of a slab in our DFT code, 9 runs (72 to 76 atoms): 40 to 218 s each on 16 vCPUs (AMD EPYC, Intel Xeon).", "rev-vdW-DF2 single point on a slab in our DFT code, with a search for lower electronic states, 3 runs (72 to 76 atoms): 21 to 347 s each on 16 vCPUs (AMD EPYC).", "a search for a fragment's poses with the learned potential PET-MAD (68 atoms): 48 s on 16 vCPUs (AMD EPYC).", "a search for a fragment's poses among spectators with the learned potential PET-MAD (76 atoms): 213 s on 16 vCPUs (AMD EPYC).", "r²SCAN+rVV10 single point on a slab in our DFT code, with a search for lower electronic states, 2 runs (72 to 76 atoms): 111 to 269 s each on 16 vCPUs (AMD EPYC, Intel Xeon).", "optB88-vdW single point on a slab in our DFT code, with a search for lower electronic states, 2 runs (72 to 76 atoms): 48 to 67 s each on 16 vCPUs (AMD EPYC, Intel Xeon).", "RPBE single point on a slab in our DFT code, with a search for lower electronic states, 2 runs (72 to 76 atoms): 32 to 66 s each on 16 vCPUs (AMD EPYC, Intel Xeon).", "rev-vdW-DF2 force constants of an adsorbate by finite differences in our DFT code (76 atoms): 400 s on 16 vCPUs (AMD EPYC)."]}